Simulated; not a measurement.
{"formula": "Ca3RhBi2", "space_group": "Pnma", "property": "relaxed structure and formation energy", "method": {"name": "r²SCAN+rVV10", "program": "our DFT code"}, "notes": ["A learned potential took the relaxation's first steps, and DFT finished it. No distortion of lower symmetry was looked for, except any that an order of spins or orbitals brings, so the crystal may be unstable against one.", "The hull is built from a list of measured and predicted phases of these elements, in the same method. Most of those were relaxed by a learned potential and then loosely by DFT, which in a few left the potential's cell as it was.", "In our tests the cohesive energies of 22 transition metals missed by 0.4 eV per atom on average, and a compound carries its elements' errors in proportion.", "Without spin–orbit coupling, which lowers free atoms of Tl, Pb, Bi and Po, the cohesive energy is too high.", "The states at the Fermi level are averaged over about 0.1 eV.", "A label such as Ca1 counts that element's sites, in the structure's order.", "The formation energy is relative to fcc Ca, fcc Rh and rhombohedral Bi.", "Our list of phases has no other structure of this formula, so none was compared."], "structure": {"cell": {"a": 12.564, "b": 4.41, "c": 12.301}, "sites": [["Ca", "4c", 0.0545, 0.25, 0.1252], ["Ca", "4c", 0.2381, 0.25, 0.7887], ["Ca", "4c", 0.3848, 0.25, 0.0417], ["Rh", "4c", 0.1254, 0.25, 0.3656], ["Bi", "4c", 0.3061, 0.25, 0.4897], ["Bi", "4c", 0.4978, 0.25, 0.8047]], "relaxed_in": "r²SCAN+rVV10", "before_relaxation": {"source": "a calculated one from the Alexandria database", "space_group": "Pnma", "cell": {"a": 12.696, "b": 4.476, "c": 12.401}, "sites": [["Ca", "4c", 0.0555, 0.25, 0.1246], ["Ca", "4c", 0.2392, 0.25, 0.789], ["Ca", "4c", 0.3863, 0.25, 0.0411], ["Rh", "4c", 0.1242, 0.25, 0.3645], ["Bi", "4c", 0.3049, 0.25, 0.4894], ["Bi", "4c", 0.4984, 0.25, 0.8027]]}}, "values": {"formation_energy_eV_per_atom": -0.84, "energy_above_hull_meV_per_atom": 40, "cohesive_energy_eV_per_atom": 3.77, "band_gap_eV": 0.0, "states_at_fermi_level_per_eV_per_atom": 0.33, "unenhanced_sommerfeld_coefficient_mJ_per_K2_per_mol_of_atoms": 0.77, "density_g_per_cm3": 6.25, "volume_Å3_per_atom": 28.4, "magnetic_order": "none", "formation_energy_with_spin_orbit_eV_per_atom": -0.822, "band_gap_with_spin_orbit_eV": 0.0, "states_at_fermi_level_with_spin_orbit_per_eV_per_atom": 0.39, "dimensions_of_bonding": 3, "is_polar": false, "nearest_neighbours_Å": {"Rh–Bi": 2.74, "Ca–Rh": 2.95}, "neighbours": {"Ca1": "1 Rh at 3.09 Å and 5 Bi (2 at 3.19, 2 at 3.27 and 1 at 3.43 Å)", "Ca2": "2 Rh at 2.95 Å, 5 Bi (4 at 3.23 to 3.36 and 1 at 3.78 Å) and 1 Ca at 3.62 Å", "Ca3": "3 Rh (2 at 3.09 and 1 at 3.23 Å), 5 Bi (1 at 3.24, 2 at 3.26 and 2 at 3.32 Å) and 1 Ca at 3.62 Å", "Rh": "3 Bi (1 at 2.74 and 2 at 2.80 Å) and 6 Ca (2 at 2.95, 3 at 3.09 and 1 at 3.23 Å)", "Bi1": "1 Rh at 2.74 Å and 8 Ca at 3.27 to 3.78 Å", "Bi2": "2 Rh at 2.80 Å (104° apart) and 7 Ca at 3.19 to 3.27 Å"}, "lowest_mixture_of_other_formulas": [{"formula": "Ca3Bi2", "space_group": "Pnma", "share_of_atoms": 0.686, "formation_energy_eV_per_atom": -1.056, "structure_is_from": "our own calculations"}, {"formula": "Ca4Rh7Bi6", "space_group": "Im-3m", "share_of_atoms": 0.167, "formation_energy_eV_per_atom": -0.564, "structure_is_from": "Alexandria"}, {"formula": "CaRh2", "space_group": "P6_3/mmc", "share_of_atoms": 0.147, "formation_energy_eV_per_atom": -0.424, "structure_is_by_analogy": true}], "energy_above_that_mixture_meV_per_atom": 40}, "notes_on_the_results": {"notes": ["The values with spin–orbit coupling rest on a further run, with no atom moved. All the others leave it out. In our tests on six compounds, our DFT code and VASP differed by 0.01 eV per atom on average in the coupling's effect on the formation energy. The coupling's change in the states at the Fermi level is only rough, above all near a band's edge, since its tetrahedra aren't corrected for the bands' curvature.", "The relaxed crystal is itself among the listed phases, one from Alexandria.", "No lower state came from starting with parallel or opposed spins."], "on_the_method": {"known_error": "On compounds with a large volume per atom in our tests, it missed measured formation enthalpies by 0.06 eV per atom and volumes by 1.7% on average. Its competing phases and elements may have used any of our builds. Put on one zero, their energies agreed within 0.13 meV per atom in nine of ten, but about one magnetic run in fifty ended in another state."}}, "run_times": {"relaxation_and_ground_state": ["The learned potential PET-MAD, first guess at the structure, which DFT may not use (24 atoms): 12 s on 4 vCPUs (AMD EPYC).", "Our DFT code, r²SCAN+rVV10 single point (24 atoms, 12 k-points, spin-polarised): 65 s on 4 vCPUs (AMD EPYC).", "Our DFT code, r²SCAN+rVV10 single point, 9 runs: from 14 s (24 atoms, 48 k-points, light settings) to 75 s (48 atoms, 24 k-points, spin-polarised, light settings) on 16 vCPUs (Intel Xeon), summing to 6.6 min.", "Our DFT code, r²SCAN+rVV10 relaxation (24 atoms, 81 k-points, 5 steps): 33 s on 16 vCPUs (Intel Xeon).", "Our DFT code, r²SCAN+rVV10 single point with band energies (24 atoms, 84 k-points, bands at 74 k-points): 64 s on 16 vCPUs (Intel Xeon).", "Our DFT code, r²SCAN+rVV10 single point with density of states (24 atoms, 32 k-points, 256-point k-mesh for the density of states): 81 s on 16 vCPUs (Intel Xeon).", "Our DFT code, r²SCAN+rVV10+SOC single point with density of states (24 atoms, 32 k-points, 256-point k-mesh for the density of states): 2.4 min on 16 vCPUs (Intel Xeon).", "Together these used 3.3 vCPU-hours."]}}